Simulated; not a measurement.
{"material": "amorphous SiO₂/largely crystalline HfO₂ with an oxide layer of 50% Dy and 50% Ra", "family": "dipole layers between amorphous silica and largely crystalline hafnia", "design": {"dopant": "Dy", "codopant": "Ra", "share": 50}, "added_cations_1e14_per_cm2": {"Dy": 3.63, "Ra": 3.63}, "method": "Learned potentials made this structure. NEP89 quenched the two films, and PET-MAD relaxed them, and then, with every mass set to 25 u, melted the middle of the stack at 5000 K, held it at 3200 K for 4.5 ps, cooled it to 1400 K in 9 ps and then to 100 K, and relaxed it. r²SCAN in our DFT code at 500 eV (PAW, Γ point, dipole correction) then relaxed it for up to 12 steps, towards 0.12 eV/Å. Atoms tagged 0 stayed where the potentials put them, and those tagged 2 moved as one body. The undoped stacks' and crystalline oxides' values were calculated beforehand in our DFT code, with the same PAW files. A threshold shift is the vacuum step of a blank, which is the same stack with a layer of HfO₂, less this stack's. The learned potential is poor for open 4f shells, so it melted Y in place of Dy, and only the DFT relaxation tells the two apart. There Dy is trivalent, with its 4f electrons held in the core, so their levels are left out of the gap.", "check_against_measurements": "This method missed its check: for six elements, differences between mean shifts were 0.32 V off, where 0.25 was allowed and predicting no change gives 0.44. That supports a large change's direction, and not its size. The other quantities are unchecked. Measured with Dy alone, in other stacks: about −0.25 V from a 1 nm cap, of which an unknown share reached the interface (Van Elshocht et al., Journal of Vacuum Science and Technology B 27, 209, 2009). No measured shift was compared for Ra.", "limits": "There is no silicon channel, gate metal or fixed charge, and the layer was put at the interface by hand. The potentials have no explicit long-range electrostatics. PET-MAD's energies favour large dipoles more than r²SCAN's do, so it probably exaggerates differences between layers. The slab's free faces can set its gap. The melt's height is fixed by an assumed volume for each oxide, which the added thickness mostly repeats.", "note": "This is one small glass. Its step scatters from glass to glass by 0.6 to 1.2 V, depending on the layer, so only the mean of many is a prediction. A state's shares are as our DFT code divides it among the atoms, and another division would give other shares.", "caution": "Some of these results are doubtful; see the notes after them.", "zero_of_the_shifts": "The blank only adds HfO₂ to HfO₂, which should shift nothing, yet its vacuum step lies 0.26 ± 0.05 V from that of the stack with no layer, for an unknown cause. So the zero of these shifts is unsure by about that much, and those from the blank were mostly more negative than the measured ones.", "threshold_shift_of_all_cells_V": {"mean": -0.805, "standard_error": 0.084, "cells": 126, "mean_from_the_stack_with_no_layer": -0.534}, "r2SCAN": {"vacuum_step_hafnia_less_silica_eV": -1.171, "slab_gap_eV": 3.816, "highest_filled_state_shares": {"O": 0.93, "Si": 0.0, "Hf": 0.06, "Ra": 0.01, "Dy": 0.0}, "lowest_empty_state_shares": {"O": 0.54, "Si": 0.02, "Hf": 0.07, "Ra": 0.26, "Dy": 0.12}, "threshold_shift_V": -0.167, "largest_force_left_eV_per_angstrom": 0.106, "dopants": {"Dy": {"effective_coordination_number": 4.67, "oxygen_bond_angstrom": 2.224, "share_of_its_oxygens_on_Si": 0.62, "share_of_its_oxygens_on_Hf": 0.25}, "Ra": {"effective_coordination_number": 5.6, "oxygen_bond_angstrom": 2.812, "share_of_its_oxygens_on_Si": 0.35, "share_of_its_oxygens_on_Hf": 0.59}}, "Si_O_Si_bridges": 43, "oxygens_on_one_Si": 10, "O_O_bonds": 0}, "structure_from_the_learned_potentials": {"cell_angstrom": [10.5, 10.5, 30.0], "elements": "O Si O O O O Si O O O Si O O O Si O O Si O Si O Si O O O Si O Si Si O Si Si O O O O Si O O O O O Si O O O O O Si Si Si Si O O O O O O O O Si O O Si Si Si O O Si O Si O Hf O O O Hf Hf Hf O O O Hf Hf O O O Hf Hf O O Hf O O O O Hf O O Hf Hf Hf O O O O O O Hf O Hf O O O O O Hf O Hf Hf O Hf O Hf O O O O O O Hf O Hf O O O O O Hf Hf O O O O O O Ra Dy Dy Dy O O Dy Ra O O O Ra O O Ra O", "tags": "101011110110010110111010100010111101110000100001001010100100000101101100222222211122122112121111122112221122211121212121212121212211221212111211111111111111111111", "positions_angstrom": [[10.34, 2.579, 13.206], [9.276, 6.598, 8.889], [2.065, 10.48, 13.241], [2.996, 5.014, 5.172], [8.508, 2.341, 10.952], [8.768, 8.617, 11.265], [7.725, 7.529, 14.217], [9.544, 0.373, 12.28], [1.563, 6.036, 6.903], [8.741, 6.187, 10.357], [1.746, 8.985, 12.728], [9.256, 2.443, 7.457], [2.486, 1.594, 8.897], [8.248, 9.071, 13.834], [8.118, 1.306, 7.346], [6.552, 0.549, 11.217], [3.894, 7.384, 10.059], [5.619, 5.34, 8.443], [4.486, 9.426, 11.511], [3.453, 8.903, 10.379], [0.734, 2.057, 10.902], [3.418, 9.474, 7.426], [5.288, 0.3, 13.578], [8.483, 7.932, 8.371], [4.106, 5.994, 15.549], [4.455, 5.193, 5.875], [5.246, 6.572, 5.513], [1.819, 4.564, 6.24], [5.142, 0.319, 11.993], [4.248, 5.209, 7.533], [5.169, 7.144, 16.019], [1.65, 2.719, 9.703], [8.658, 6.938, 15.373], [2.11, 4.151, 14.42], [0.328, 7.123, 8.836], [6.498, 7.566, 10.678], [9.291, 9.334, 12.588], [2.924, 3.531, 10.386], [0.644, 3.569, 8.744], [4.739, 2.2, 7.589], [10.146, 8.079, 6.462], [4.772, 8.794, 6.85], [7.932, 7.234, 11.291], [6.522, 4.073, 7.924], [7.016, 1.912, 6.312], [3.622, 9.763, 9.029], [6.17, 6.789, 7.971], [5.824, 2.868, 10.466], [5.922, 2.996, 6.833], [5.887, 7.631, 6.598], [7.077, 1.793, 10.305], [8.675, 8.676, 6.945], [4.337, 8.516, 16.303], [8.685, 10.321, 6.994], [1.997, 8.851, 11.119], [0.257, 4.085, 6.136], [2.465, 3.141, 6.761], [2.615, 8.004, 13.708], [2.119, 8.528, 7.279], [7.323, 1.287, 8.76], [10.026, 3.853, 7.59], [3.101, 0.407, 6.693], [5.366, 3.873, 5.573], [5.14, 6.702, 10.853], [0.922, 7.451, 7.342], [9.84, 1.919, 11.831], [7.858, 6.686, 12.827], [9.201, 5.213, 7.99], [4.337, 3.032, 11.162], [5.363, 5.31, 10.018], [3.167, 1.871, 7.441], [7.318, 8.254, 6.108], [9.697, 2.532, 23.298], [8.342, 9.536, 24.759], [3.091, 6.032, 24.769], [8.342, 6.032, 24.76], [9.71, 6.031, 23.292], [7.04, 4.28, 24.398], [9.709, 9.533, 23.29], [9.422, 5.989, 21.172], [6.881, 2.539, 20.826], [2.604, 1.321, 15.316], [1.795, 7.782, 24.398], [7.047, 7.783, 24.39], [1.426, 4.023, 19.394], [8.283, 0.796, 22.808], [5.892, 2.534, 24.826], [10.464, 2.522, 19.131], [8.053, 7.86, 20.772], [3.033, 4.274, 22.817], [4.233, 0.684, 19.125], [1.787, 0.784, 24.406], [10.163, 6.153, 17.542], [4.222, 9.534, 21.139], [10.332, 9.253, 17.33], [4.247, 6.05, 21.11], [5.561, 9.558, 19.526], [0.639, 2.532, 24.828], [5.562, 4.28, 23.014], [5.559, 2.461, 19.144], [2.97, 4.434, 20.691], [4.457, 6.032, 23.296], [0.314, 4.28, 23.015], [5.902, 6.037, 24.818], [10.168, 2.632, 17.192], [9.466, 2.51, 21.082], [3.046, 7.784, 22.814], [5.561, 0.786, 23.014], [4.445, 2.534, 23.305], [9.334, 4.31, 19.212], [2.944, 0.673, 20.661], [4.346, 7.812, 19.196], [5.903, 9.531, 24.82], [6.981, 8.117, 18.945], [5.572, 7.784, 23.002], [1.722, 9.489, 20.806], [7.04, 0.785, 24.397], [4.216, 4.466, 19.094], [4.457, 9.534, 23.298], [0.21, 9.576, 19.424], [3.083, 2.535, 24.786], [2.852, 7.754, 20.628], [8.284, 4.273, 22.81], [7.999, 4.287, 20.708], [0.65, 6.036, 24.822], [1.436, 1.085, 19.373], [3.091, 9.535, 24.77], [3.867, 2.546, 21.013], [0.313, 0.787, 23.015], [3.032, 0.796, 22.819], [5.545, 6.07, 19.265], [9.46, 9.598, 21.144], [1.789, 4.279, 24.405], [8.334, 2.534, 24.777], [1.714, 6.053, 20.934], [0.324, 7.783, 23.005], [6.914, 6.14, 20.766], [8.297, 7.784, 22.804], [8.066, 0.816, 20.686], [0.185, 5.951, 19.518], [6.883, 9.566, 21.05], [0.649, 9.53, 24.821], [9.539, 7.803, 19.431], [9.402, 0.695, 19.147], [6.737, 4.325, 19.037], [6.214, 7.572, 14.81], [3.143, 3.43, 16.7], [2.209, 2.376, 13.267], [3.359, 5.694, 13.54], [3.75, 10.019, 14.746], [0.182, 8.648, 13.082], [5.619, 2.701, 17.241], [8.671, 7.762, 17.394], [7.942, 4.125, 16.65], [1.523, 7.682, 19.024], [6.034, 6.424, 17.221], [4.002, 1.454, 11.566], [1.632, 7.376, 16.428], [4.106, 3.737, 12.596], [6.727, 0.708, 19.069], [10.444, 0.776, 15.535], [4.889, 6.435, 12.367]]}, "structure_after_r2SCAN": {"cell_angstrom": [10.5, 10.5, 30.0], "elements": "O Si O O O O Si O O O Si O O O Si O O Si O Si O Si O O O Si O Si Si O Si Si O O O O Si O O O O O Si O O O O O Si Si Si Si O O O O O O O O Si O O Si Si Si O O Si O Si O Hf O O O Hf Hf Hf O O O Hf Hf O O O Hf Hf O O Hf O O O O Hf O O Hf Hf Hf O O O O O O Hf O Hf O O O O O Hf O Hf Hf O Hf O Hf O O O O O O Hf O Hf O O O O O Hf Hf O O O O O O Ra Dy Dy Dy O O Dy Ra O O O Ra O O Ra O", "tags": "101011110110010110111010100010111101110000100001001010100100000101101100222222211122122112121111122112221122211121212121212121212211221212111211111111111111111111", "positions_angstrom": [[10.359, 2.759, 13.133], [9.276, 6.598, 8.889], [2.046, 10.638, 13.26], [2.996, 5.014, 5.172], [8.54, 2.45, 10.89], [8.789, 8.745, 11.231], [7.694, 7.798, 14.231], [9.581, 0.517, 12.234], [1.563, 6.036, 6.903], [8.764, 6.264, 10.386], [1.742, 9.144, 12.743], [9.256, 2.443, 7.457], [2.486, 1.594, 8.897], [8.226, 9.317, 13.784], [8.118, 1.306, 7.346], [6.587, 0.654, 11.241], [3.894, 7.437, 10.176], [5.619, 5.34, 8.443], [4.52, 9.545, 11.522], [3.476, 8.977, 10.427], [0.781, 2.127, 10.884], [3.418, 9.474, 7.426], [5.298, 0.489, 13.586], [8.483, 7.932, 8.371], [4.09, 6.297, 15.593], [4.455, 5.193, 5.875], [5.246, 6.572, 5.513], [1.819, 4.564, 6.24], [5.163, 0.447, 12.002], [4.248, 5.209, 7.533], [5.144, 7.469, 16.029], [1.691, 2.757, 9.687], [8.606, 7.275, 15.434], [2.102, 4.412, 14.392], [0.328, 7.123, 8.836], [6.53, 7.629, 10.633], [9.299, 9.489, 12.554], [2.975, 3.603, 10.269], [0.644, 3.569, 8.744], [4.739, 2.2, 7.589], [10.146, 8.079, 6.462], [4.772, 8.794, 6.85], [7.961, 7.356, 11.293], [6.522, 4.073, 7.924], [7.016, 1.912, 6.312], [3.622, 9.763, 9.029], [6.17, 6.789, 7.971], [5.856, 2.951, 10.449], [5.922, 2.996, 6.833], [5.887, 7.631, 6.598], [7.1, 1.87, 10.295], [8.675, 8.676, 6.945], [4.29, 8.823, 16.318], [8.685, 10.321, 6.994], [2.007, 8.999, 11.135], [0.257, 4.085, 6.136], [2.465, 3.141, 6.761], [2.621, 8.157, 13.698], [2.119, 8.528, 7.279], [7.323, 1.287, 8.76], [10.026, 3.853, 7.59], [3.101, 0.407, 6.693], [5.366, 3.873, 5.573], [5.19, 6.75, 10.886], [0.922, 7.451, 7.342], [9.877, 2.05, 11.781], [7.872, 6.911, 12.862], [9.201, 5.213, 7.99], [4.348, 3.14, 11.13], [5.356, 5.365, 10.014], [3.167, 1.871, 7.441], [7.318, 8.254, 6.108], [9.658, 2.992, 23.358], [8.303, 9.995, 24.818], [3.053, 6.491, 24.828], [8.303, 6.491, 24.82], [9.671, 6.49, 23.351], [7.002, 4.739, 24.457], [9.671, 9.993, 23.349], [9.394, 6.429, 21.23], [6.862, 2.973, 20.894], [2.621, 1.612, 15.255], [1.756, 8.241, 24.458], [7.008, 8.242, 24.449], [1.385, 4.471, 19.479], [8.245, 1.255, 22.868], [5.853, 2.994, 24.886], [10.452, 2.957, 19.165], [8.023, 8.317, 20.82], [2.995, 4.734, 22.877], [4.194, 1.119, 19.178], [1.748, 1.243, 24.465], [10.07, 6.572, 17.631], [4.196, 9.998, 21.208], [10.291, 9.677, 17.378], [4.229, 6.486, 21.172], [5.542, 10.008, 19.598], [0.601, 2.992, 24.887], [5.524, 4.739, 23.073], [5.537, 2.89, 19.17], [2.946, 4.889, 20.732], [4.419, 6.492, 23.355], [0.275, 4.739, 23.075], [5.863, 6.497, 24.878], [10.339, 3.034, 17.23], [9.437, 2.958, 21.169], [3.007, 8.244, 22.874], [5.523, 1.246, 23.073], [4.407, 2.993, 23.364], [9.289, 4.712, 19.26], [2.921, 1.123, 20.718], [4.35, 8.264, 19.282], [5.864, 9.99, 24.879], [6.978, 8.6, 18.997], [5.534, 8.243, 23.061], [1.703, 9.923, 20.837], [7.002, 1.244, 24.456], [4.126, 4.962, 19.094], [4.418, 9.993, 23.357], [0.185, 10.022, 19.456], [3.044, 2.994, 24.846], [2.825, 8.199, 20.663], [8.246, 4.733, 22.869], [7.965, 4.721, 20.76], [0.612, 6.495, 24.882], [1.411, 1.528, 19.465], [3.052, 9.995, 24.829], [3.835, 3.006, 21.078], [0.275, 1.246, 23.074], [2.994, 1.255, 22.878], [5.512, 6.493, 19.302], [9.438, 10.05, 21.204], [1.75, 4.739, 24.464], [8.295, 2.994, 24.837], [1.689, 6.506, 21.004], [0.286, 8.242, 23.065], [6.893, 6.603, 20.8], [8.258, 8.244, 22.864], [8.047, 1.268, 20.747], [0.153, 6.388, 19.586], [6.852, 10.017, 21.133], [0.611, 9.989, 24.88], [9.52, 8.249, 19.497], [9.374, 1.143, 19.201], [6.676, 4.755, 19.13], [6.167, 7.863, 14.783], [2.929, 3.719, 16.808], [2.214, 2.603, 13.296], [3.396, 5.919, 13.574], [3.717, 10.308, 14.763], [0.175, 8.8, 13.079], [5.591, 3.093, 17.305], [8.655, 8.207, 17.443], [8.027, 4.635, 16.742], [1.511, 8.092, 19.068], [6.036, 6.861, 17.266], [4.032, 1.567, 11.539], [1.585, 7.687, 16.401], [4.052, 3.888, 12.526], [6.71, 1.147, 19.136], [10.297, 1.136, 15.493], [5.046, 6.473, 12.414]]}, "notes_on_the_results": {"known_limit": "Where our DFT code holds a lanthanide's 4f shell in the core, it uses pslibrary's PAW files with an added f projector. That projector was set by agreement with VASP, so a repeat in VASP isn't wholly independent. "}, "run_times": ["melt and quench of 2 cells with the learned potential PET-MAD, 64 runs (162 atoms): 3,016 to 5,166 s each on 4 vCPUs (AMD EPYC, Intel Xeon).", "r²SCAN relaxation in our DFT code, 126 runs (162 atoms): 286 to 3,027 s each on 16 vCPUs (AMD EPYC, Intel Xeon).", "HSE06 single point in our DFT code, 4 runs (162 atoms): 567 to 840 s each on 16 vCPUs (AMD EPYC)."]}